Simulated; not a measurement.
{"formula": "MnNi4Pd", "space_group": "F-43m", "property": "magnetocrystalline anisotropy and orbital moments", "method": {"name": "r²SCAN with spin–orbit coupling, by second variation with a local stand-in for r²SCAN's exchange–correlation kernel in the spins' response", "program": "dft", "known_error": "We haven't tested its orbital moments against measurements."}, "notes": ["Orbital moments are means over a site's atoms, within atomic spheres, in second variation, and positive where parallel to the atom's spin.", "The finest k-mesh has 512 points, with 52 empty bands and a smearing of 0.1 eV.", "The remaining notes are on the crystal's structure and ground state.", "r²SCAN can give a metal moments that are too large, or that the real one lacks, and can choose the wrong order."], "values": {"anisotropy_constant_MJ_per_m3": null, "spin_magnetisation_T": 1.07, "orbital_moments_μB": {"spins along a": {"Mn": 0.008, "Ni": 0.051, "Pd": 0.016}}}, "structure": {"cell": {"a": 6.611}, "sites": [["Mn", "4a", 0, 0, 0], ["Ni", "16e", 0.6246, 0.6246, 0.6246], ["Pd", "4c", 0.25, 0.25, 0.25]], "relaxed_in": "r²SCAN", "starting_structure": "a calculated one from the Alexandria database"}, "ground_state": {"method": "r²SCAN", "program": "dft", "energy_above_hull_meV_per_atom": 105, "magnetic_order": "ferromagnetic"}, "notes_on_the_results": {"notes": ["Spin–orbit coupling is added to the collinear state by second variation. In r²SCAN the spin moments within atomic spheres are Mn 4.00, Ni 0.69, Pd 0.13 μB.", "The crystal and its order are cubic, so to second order in the coupling no direction is favoured. The fourth-order constant that is left isn't calculated. In a metal it is usually some hundredths of a MJ/m³, but can be much more where an atom has a large orbital moment."]}, "run_times": {"this_property": ["r²SCAN single point with force-theorem magnetic anisotropy (6 atoms, 8×8×8 k-mesh, spin-polarised): 29 s on 4 vCPUs (AMD EPYC)."]}}